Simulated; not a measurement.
{"formula": "La4V5Si4O22", "space_group": "P-1", "property": "band gap", "method": {"name": "HSE06, without phonons or spin–orbit coupling", "program": "dft", "known_error": "In our tests on seven magnetic oxides of Ti or V, HSE06's gap was 0.9 to 2.2 eV wider than the measured one."}, "notes": ["The least direct gap is taken within one spin.", "HSE06 can hold up moments and open a false gap in a compound that is really a metal, as many with one d electron or a mixed valence are.", "Coordinates of k are in the reciprocal axes of the conventional cell.", "The remaining notes are on the crystal's structure and ground state.", "r²SCAN+U can choose the wrong magnetic order, or give one to a crystal that really has none.", "With a U, an order of the d orbitals can distort a crystal far more than it really does."], "caution": "The crystal's structure or ground state is in some doubt; see the notes after the results.", "structure": {"cell": {"a": 5.643, "b": 7.293, "c": 11.143, "alpha": 80.27, "beta": 89.89, "gamma": 67.6}, "sites": [["La", "2i", 0.1386, 0.714, 0.2577], ["La", "2i", 0.4241, 0.1439, 0.2521], ["V", "1a", 0, 0, 0], ["V", "1b", 0, 0, 0.5], ["V", "1c", 0, 0.5, 0], ["V", "1d", 0.5, 0, 0], ["V", "1e", 0.5, 0.5, 0], ["Si", "2i", 0.2024, 0.5918, 0.7306], ["Si", "2i", 0.3621, 0.2771, 0.5431], ["O", "2i", 0.0127, 0.4487, 0.1837], ["O", "2i", 0.0777, 0.8201, 0.6593], ["O", "2i", 0.1502, 0.6992, 0.0139], ["O", "2i", 0.1991, 0.1334, 0.5808], ["O", "2i", 0.2363, 0.043, 0.8705], ["O", "2i", 0.2629, 0.4317, 0.6393], ["O", "2i", 0.2753, 0.9577, 0.1279], ["O", "2i", 0.3169, 0.3805, 0.4032], ["O", "2i", 0.3358, 0.8541, 0.4117], ["O", "2i", 0.361, 0.2879, 0.0198], ["O", "2i", 0.4627, 0.5489, 0.8105]], "relaxed_in": "r²SCAN+U (U = 1 eV on V)", "starting_structure": "a calculated one from the Materials Project"}, "values": {"band_gap_eV": 1.28, "gap_type": "indirect", "valence_top_at": "zone-boundary point k = (0, 0.5, 0)", "conduction_bottom_at": "zone-boundary point k = (0.5, 0.5, 0.5)", "least_direct_gap_eV": 1.33, "least_direct_gap_at": "zone-boundary point k = (0.5, 0.5, 0.5)", "sizes_of_the_largest_moments_within_atomic_spheres_μB": {"V": 1.54}}, "ground_state": {"method": "r²SCAN+U", "program": "dft", "energy_above_hull_meV_per_atom": 0, "band_gap_eV": 0.37, "magnetic_order": "ferromagnetic", "kind_of_order_is_decided_in_this_method": false}, "notes_on_the_results": {"notes": ["Both edges belong to the majority spin.", "The remaining notes are on the crystal's structure and ground state.", "The crystal's relaxation began in space group C2/m with 35 atoms in the primitive cell, and didn't keep that symmetry.", "The magnetic order is undecided, since the lowest states are too close to rank with confidence."]}, "run_times": {"this_property": ["HSE06 single point with band energies (35 atoms, 18 k-points, bands at 6 k-points, spin-polarised): 24 min on 16 vCPUs (AMD EPYC)."]}}